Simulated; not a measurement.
{"formula": "Zr6Mn2Au", "space_group": "Immm", "property": "Mössbauer parameters", "of": {"nucleus": "197Au"}, "method": {"name": "r²SCAN", "program": "dft", "known_error": "Those of linear gold(I) were 11 to 38% too small, and those of square-planar gold(III) up to 1.9 mm/s off, most of all where the measured one is near zero. These runs use the DFT code's usual PAW data, as the ground state did."}, "notes": ["The hyperfine field rests on the calculated magnetic order, leaves out its orbital and dipolar parts, which can be as large, and isn't given as a value. It has hardly been tested at this nucleus, and may be several times off.", "Spin–orbit coupling is left out, which can move the gradients at and beside Au. In our tests it moved some heavy elements' by next to nothing, and Bi's in Bi₂Se₃ by over half.", "The gradients are those of the magnetic state, whose order, uneven filling of the orbitals or slight distortion can give a site a gradient or an asymmetry that the structure's symmetry forbids.", "The line was fitted to shifts from −1.47 to +2.45 mm/s, so one outside that range may be further off.", "The remaining notes are on the crystal's structure and ground state.", "r²SCAN can give a metal moments that are too large, or that the real one lacks, and can choose the wrong order."], "structure": {"cell": {"a": 8.712, "b": 8.679, "c": 9.789}, "sites": [["Zr", "8l", 0, 0.3014, 0.2387], ["Zr", "8m", 0.2056, 0, 0.1724], ["Zr", "8n", 0.295, 0.3115, 0], ["Mn", "4g", 0, 0.1508, 0], ["Mn", "4i", 0, 0, 0.3696], ["Au", "2b", 0, 0.5, 0.5], ["Au", "2d", 0.5, 0, 0.5]], "relaxed_in": "r²SCAN", "starting_structure": "a calculated one from the Alexandria database"}, "values": {"sites": {"Au1": {"isomer_shift_mm_per_s": null, "quadrupole_splitting_mm_per_s": 0.11, "Vzz_1e21_V_per_m2": 1.0, "asymmetry": 0.58, "Vzz_axis": "along a", "contact_hyperfine_field_T": null}, "Au2": {"isomer_shift_mm_per_s": null, "quadrupole_splitting_mm_per_s": -1.66, "Vzz_1e21_V_per_m2": -14.7, "asymmetry": 0.63, "Vzz_axis": "along b (towards a neighbouring Mn)", "contact_hyperfine_field_T": null}}}, "ground_state": {"method": "r²SCAN", "program": "dft", "energy_above_hull_meV_per_atom": 118, "magnetic_order": "ferromagnetic"}, "notes_on_the_results": {"notes": ["The parameters are for atoms at rest. Velocities are for the γ ray of 77.3 keV. The splitting has the sign of eQVzz, for the ground level's tabulated quadrupole moment Q of +547 mb (Stone, IAEA, INDC(NDS)-0833, 2021). A site's number counts its element's sites in the structure's order.", "At Au1 the isomer shift comes out as +4.34 mm/s.", "At Au1 the calculation gives a contact hyperfine field of +61.4 T, counted as positive along the crystal's net spin moment.", "At Au2 the isomer shift comes out as +5.50 mm/s.", "At Au2 the calculation gives a contact hyperfine field of +3.6 T, counted as positive along the crystal's net spin moment.", "By Löwdin's projections in the DFT code, Au1's d orbitals hold 9.46 electrons, and dxy + dx²−y² − (dxz + dyz)/2 − dz² is 0.00, with z along the axis of Vzz; Au2's d orbitals hold 9.52 electrons, and dxy + dx²−y² − (dxz + dyz)/2 − dz² is +0.02, with z along the axis of Vzz. These counts move charge from anions to cations, so they compare only between sites with like neighbours, and to about 0.03 electron. A positive imbalance makes Vzz more positive, but uneven p orbitals, which aren't counted, often outweigh it.", "The isomer shift is against a source in Pt, from the density at the nucleus by a straight line that is fitted to the measured shifts of 12 sites. It misses those by nearly a fifth of their range, so the shift isn't given as a value."]}, "run_times": {"this_property": ["r²SCAN single point with electric field gradients (18 atoms, 8×8×8 k-mesh, spin-polarised): 1.9 min on 16 vCPUs (Intel Xeon).", "r²SCAN single point with electric field gradients on a coarser k-mesh as a check (18 atoms, 256 k-points, spin-polarised): 2.4 min on 16 vCPUs (Intel Xeon).", "r²SCAN single point (18 atoms, 256 k-points, spin-polarised): 3.7 min on 16 vCPUs (Intel Xeon).", "Together these used 2.1 vCPU-hours."]}}